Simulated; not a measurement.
{"formula": "Y3Ag2Zn7", "space_group": "R-3m", "property": "orbital make-up of the electronic states", "method": {"name": "r²SCAN, with Löwdin's projections of the states", "program": "our DFT code", "known_error": "In our tests on 61 crystals, our DFT code and VASP agreed within 0.05 eV on a centre and 1 point on a share nine times in ten, but another choice of orbitals often changes a share by 10 to 60% of itself, and typically moves a centre by 0.1 eV, or by 0.3 for an early metal's d and 0.7 for a metal's p."}, "notes": ["Our DFT code projects the states on free atoms' orbitals, made orthogonal by Löwdin's method, and our own script averages over energy, so counts and shares are approximate.", "A shell's centre is the mean energy of the middle 80% of its filled states, over all its element's atoms, and its marks are the means around their 10% and 90% points. Its count includes its share of the bonds, so a formally empty shell has one too.", "In our tests against measurement (in arXiv:1505.05245 and arXiv:2007.11150), r²SCAN put the d states of Zn and Cd 1.6 to 3.2 eV too high.", "Energies are from the Fermi level, and states are counted down to −12 eV, or −17 for Y 4d and Zn 3d. A shell may have gaps between its marks, so its centre is a mean and needn't be a level. Weight in a distant band can pull a mark far out, and the centre too.", "Densities of states are of both spins, and are converged to about 5%, except beside narrow peaks and in dips. Those at the Fermi level are averaged over about 0.1 eV, so beside a steep edge they take in its tail.", "The d shell of Y is wide enough to take in part of the neighbours' states, so its weight in the filled states and at the Fermi level can be too high."], "caution": "Some of these results are doubtful; see the notes after them.", "values": {"filled_shells": {"Y 4d": {"electrons_per_atom": 2.6, "centre_eV": -1.9, "lower_mark_eV": -6.1, "upper_mark_eV": -0.2}, "Ag 4d": {"electrons_per_atom": 9.8, "centre_eV": -5.3, "lower_mark_eV": -6.4, "upper_mark_eV": -4.4}, "Zn 3d": {"electrons_per_atom": 10.0, "centre_eV": -7.4, "lower_mark_eV": -7.8, "upper_mark_eV": -6.9}}, "states_at_the_fermi_level_per_eV_per_atom": 0.53, "mean_states_per_eV_per_atom_in_ranges_from_the_fermi_level": {"−1.5 to 0 eV": 0.49, "−0.3 to 0 eV": 0.5, "0 to 0.3 eV": 0.59, "0 to 1.5 eV": 0.46}, "shares_at_the_fermi_level_percent": {"Y 4d": 57, "Ag 4d": 2, "Zn 3d": 1, "the rest": 40}, "states_at_the_fermi_level_per_eV_per_atom_of_its_element": {"Y 4d": 1.22, "Ag 4d": 0.05, "Zn 3d": 0.012}}, "structure": {"cell": {"a": 5.411, "c": 26.126}, "sites": [["Y", "3a", 0, 0, 0], ["Y", "6c", 0, 0, 0.1411], ["Ag", "6c", 0, 0, 0.3348], ["Zn", "3b", 0, 0, 0.5], ["Zn", "18h", 0.1636, 0.8364, 0.2489]], "relaxed_in": "r²SCAN", "starting_structure": "a calculated one from the Alexandria database"}, "ground_state": {"method": "r²SCAN", "program": "our DFT code", "energy_above_hull_meV_per_atom": 49, "magnetic_order": "none"}, "notes_on_the_results": {"notes": ["Within 1.5 eV of the Fermi level the density of states, per eV and atom and averaged over about 0.1 eV, is highest (0.72) at +0.55 eV. It stays above half of that from −1.48 to +0.93 eV. Within 1.5 eV of the Fermi level it is lowest (0.22) at +1.20 eV.", "The rest of the states lies in shells that aren't named, such as most elements' outer s, or in no orbital, as between the atoms. At the Fermi level it is so large that the named shells are a poor description. Most metals' empty p shells aren't projected on, so their neighbours' counts and shares take in part of that weight."]}, "run_times": {"this_property": ["Our DFT code, r²SCAN single point with density of states (12 atoms, 8×8×8 k-mesh, 14×14×14 k-mesh for the density of states): 32 s on 16 vCPUs (AMD EPYC)."]}}